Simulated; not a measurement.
{"formula": "V2WO6", "space_group": "P4_2/mnm", "property": "band gap and magnetic moments under pressure", "method": {"name": "r²SCAN+U (U = 1 eV on V and 3 eV on W), from cells of slightly less and more volume with the shape and atoms relaxed, at 0 K", "program": "dft", "known_error": "In our tests of r²SCAN on nine mostly stiff crystals without moments, the gap's dE/d ln V was on average 1.0 eV from the measured one and its dE/dP 7 meV per GPa, though a soft crystal's error per GPa can be many times that, and those tests say nothing of a magnet's slopes."}, "notes": ["The slopes leave out spin–orbit coupling, which can change them.", "The remaining notes are on the crystal's structure and ground state.", "In our tests on oxides, the gap in r²SCAN with a U missed measured ones by 0.5 eV on average, and was about as often too wide as too narrow.", "r²SCAN+U can choose the wrong magnetic order, or give one to a crystal that really has none."], "caution": "The crystal's structure or ground state is in some doubt; see the notes after the results.", "structure": {"cell": {"a": 4.627, "c": 8.962}, "sites": [["V", "4e", 0, 0, 0.3346], ["W", "2a", 0, 0, 0], ["O", "4f", 0.2924, 0.2924, 0], ["O", "8j", 0.3025, 0.3025, 0.3408]], "relaxed_in": "r²SCAN+U (U = 1 eV on V and 3 eV on W)", "starting_structure": "a measured one from the Crystallography Open Database"}, "values": {"gap_slope_with_pressure_meV_per_GPa": -10.7, "gap_slope_with_log_volume_eV": 2.44, "least_direct_gap_slope_with_log_volume_eV": 2.44, "log_moment_slope_with_log_volume": 0.29, "hydrostatic_bulk_modulus_GPa": 227}, "ground_state": {"method": "r²SCAN+U", "program": "dft", "energy_above_hull_meV_per_atom": 0, "band_gap_eV": 0.98, "band_gap_with_spin_orbit_eV": 0.96, "magnetic_order": "antiferromagnetic"}, "notes_on_the_results": {"notes": ["With 2% less and more volume (steps of 0.02 in ln V), and the shape and atoms relaxed, in the same magnetic order, the pressure changes by +4.74 and −4.34 GPa, which is a bulk modulus of 227 GPa. Each 1% of volume changes a by 0.34% and c by 0.32%.", "The r²SCAN+U gap changes by −50 meV when squeezed and by +48 meV when stretched, so dE/d ln V is 2.44 eV and dE/dP is −10.7 meV per GPa.", "The gap stays direct, so the least direct gap has nearly the same slope.", "The integral of the spin density's size, which is 0.45 μB per atom, changes by −0.59% when squeezed and by +0.57% when stretched, so d ln m/d ln V is 0.29.", "The remaining notes are on the crystal's structure and ground state.", "One compound that might be among its lowest competing phases, W₂₅O₇₃ (from the Materials Project, space group P2/c, with 196 atoms in its primitive cell), went uncalculated, so the energy above the hull may be too low."]}, "run_times": {"this_property": ["r²SCAN+U relaxation in a fixed cell, 5 runs (18 atoms, 192 k-points, spin-polarised): from 21 s (1 step) to 58 s (5 steps) on 16 vCPUs, summing to 3.2 min.", "r²SCAN+U single point with band energies, 3 runs (18 atoms, 192 k-points, bands at 32 k-points, spin-polarised): 14 to 17 s each on 16 vCPUs (AMD EPYC), summing to 46 s.", "Together these used 63 vCPU-minutes."]}}